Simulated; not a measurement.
{"formula": "WO3", "space_group": "Pm-3m", "property": "Seebeck coefficient against doping and temperature", "of": {"carriers": "electrons"}, "method": {"name": "Boltzmann equation at a constant relaxation time, on HSE06's bands with spin–orbit coupling, as our own script fitted them to its levels and r²SCAN's", "program": "The DFT code and BoltzTraP2 26.3.1", "known_error": "In our tests on 16 doped crystals with gaps under 1 eV in r²SCAN, it missed 66 measured coefficients by 20 μV/K in the median, and nine in ten by under 70."}, "notes": ["BoltzTraP2 interpolated the bands from 156 k-points that symmetry leaves distinct, and misses further points near the edges by about 1 meV.", "Each mass is that of one parabolic band with as many electrons and the same conductivity or Seebeck coefficient.", "While one sign of carrier conducts, the coefficient depends on how the relaxation time changes with energy, and not on its length. The second set of values has scattering in proportion to the density of states, which in doped crystals missed measurements by more, nearly always falling short, and sometimes had the wrong sign.", "Doping only moves the Fermi level in the static crystal's bands, which is crude at 10²¹ per cm³. Phonon drag and polarons are left out, and whether the crystal can be so doped or so heated isn't calculated.", "The remaining notes are on the crystal's structure and ground state.", "With spin–orbit coupling a gap in r²SCAN is usually too narrow, so it needn't be nearer the real one than the gap without."], "caution": "Some of these results are doubtful; see the notes after them.", "values": {"net_doping_per_cm3": [1e+18, 1e+19, 1e+20, 1e+21], "seebeck_coefficient_microvolt_per_K": {"300 K": [-414, -226, -107, -43], "600 K": [-560, -366, -206, -78], "900 K": [-647, -451, -267, -106]}, "seebeck_coefficient_with_scattering_by_density_of_states_microvolt_per_K": {"300 K": [-345, -160, -30, -38], "600 K": [-448, -254, -95, -63], "900 K": [-527, -331, -159, -82]}, "conductivity_over_relaxation_time_1e18_per_ohm_m_s": {"300 K": [0.096, 0.94, 8.8, 85], "600 K": [0.09, 0.9, 8.7, 84], "900 K": [0.087, 0.87, 8.6, 82]}, "undoped_seebeck_coefficient_microvolt_per_K": {"900 K": -651}, "undoped_seebeck_coefficient_with_scattering_by_density_of_states_microvolt_per_K": {"900 K": -823}, "undoped_conductivity_over_relaxation_time_1e18_per_ohm_m_s": {"900 K": 0.0027}, "undoped_carriers_of_each_sign_per_cm3": {"900 K": 2.6e+16}, "fermi_level_above_the_conduction_band_bottom_eV": {"300 K": [-0.05, 0.01, 0.13, 0.34], "600 K": [-0.18, -0.06, 0.09, 0.34], "900 K": [-0.34, -0.16, 0.04, 0.33]}, "conductivity_mass_in_electron_masses": {"300 K": [0.29, 0.3, 0.32, 0.33], "600 K": [0.31, 0.31, 0.32, 0.34], "900 K": [0.32, 0.32, 0.33, 0.34]}, "seebeck_mass_in_electron_masses": {"300 K": [0.54, 0.56, 0.84, 1.4], "600 K": [0.84, 0.86, 1.1, 1.4], "900 K": [1.1, 1.1, 1.2, 1.3]}, "highest_power_factor_over_relaxation_time_1e10_W_per_m_K2_s": {"300 K": 23, "600 K": 62, "900 K": 100}, "doping_at_that_power_factor_per_cm3": {"300 K": 5e+20, "600 K": 5e+20, "900 K": 6e+20}, "seebeck_coefficient_at_that_power_factor_microvolt_per_K": {"300 K": -76, "600 K": -118, "900 K": -143}, "with_a_coefficient_of_at_least_100_microvolt_per_K": {"highest_power_factor_over_relaxation_time_1e10_W_per_m_K2_s": {"300 K": 13}, "doping_at_that_power_factor_per_cm3": {"300 K": 2e+20}, "seebeck_coefficient_at_that_power_factor_microvolt_per_K": {"300 K": -100}}, "gap_of_these_bands_eV": 1.51}, "structure": {"cell": {"a": 3.796}, "sites": [["W", "1a", 0, 0, 0], ["O", "3d", 0.5, 0, 0]], "relaxed_in": "r²SCAN", "starting_structure": "a calculated one from the Materials Project"}, "ground_state": {"method": "r²SCAN", "program": "dft", "energy_above_hull_meV_per_atom": 45, "magnetic_order": "none"}, "notes_on_the_results": {"notes": ["The bands are r²SCAN's, corrected by a fit to HSE06's own levels at 62 k-points. Near the edges the fit misses a point that is left out of it by about 4 meV, on average.", "The bands have a gap of 1.51 eV, against a gap of 0.75 eV in r²SCAN with spin–orbit coupling.", "Within 0.3 eV of their bottom, the conduction bands have minima at Γ (one valley, shared by 2 bands).", "The undoped values hang on the gap, and the coefficient above all on the assumption that electrons and holes have the same relaxation time. At 900 K they hold only for a perfect crystal, since a real one's defects can outnumber so few carriers. At 900 K the coefficient can be tens of μV/K off, since the sums count no state over 18 kT from the Fermi level. At 300 and 600 K the gap is too wide for the sums to give them.", "The highest power factor is sought among the dopings of 10¹⁷ to 10²¹ per cm³ that give the coefficient the carriers' own sign, and leave the Fermi level within 0.5 eV of the gap. At 300 K its coefficient is under 100 μV/K in size, so the carriers' own conduction of heat would leave a poor thermoelectric.", "The remaining notes are on the crystal's structure and ground state.", "The crystal lies 45 meV per atom above another structure of this formula, a measured one (COD 2106293) in space group P-1.", "At its size, the gap in r²SCAN is typically 20 to 40% too narrow, by our tests, and can be under half the real one."]}, "run_times": {"this_property": ["r²SCAN+SOC single point with band energies, 7 runs (4 atoms, 500 k-points): from 5 s (bands at 4 k-points) to 9 s (bands at 103 k-points) on 4 vCPUs (AMD EPYC), summing to 49 s.", "Gaussian-process model of a hybrid's correction to the bands, 3 runs: 1 to 2 s each on 4 vCPUs (AMD EPYC), summing to 5 s.", "HSE06+SOC single point with band energies, 2 runs (4 atoms, 128 k-points, light settings): 15 s (bands at 28 k-points) and 15 s (bands at 20 k-points) on 16 vCPUs (AMD EPYC).", "BoltzTraP2, band interpolation and Boltzmann transport (4 atoms, 6 bands, 156 irreducible k-points): 22 s on 4 vCPUs (AMD EPYC).", "BoltzTraP2, band interpolation and search for valleys (4 atoms, 6 bands, 156 irreducible k-points): 22 s on 4 vCPUs (AMD EPYC).", "Together these used 15 vCPU-minutes."]}}